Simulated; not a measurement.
{"film": "CoAl", "face": "CoAl(110)", "precursor": "Co(acac)3", "co_reactants": ["AlI3", "H2"], "abbreviations": {"Hacac": "acetylacetone (enol), C5H8O2", "acac": "acetylacetonate, C5H7O2"}, "about": "A calculated cycle of thermal atomic layer deposition (ALD), in growth on one face of the film itself, so it says nothing of nucleation on another material. Its values are calculated, and use a measurement only where they say so. The precursor and the process may never have been tried, and volatility wasn't calculated. * marks an adsorbed species, (g) a gas and (s) a solid. Formulas show which atoms are joined, and no multiple bonds.", "caveat": "In rev-vdW-DF2's tests of this slab with Cl, CO and an adatom, a finer k-mesh than the energies' moved an energy of adsorption by up to 0.02 eV (0.8%), a wider cell (where the site was the same) by 0.006 eV (0.3%), and more held layers by 0.04 eV (1.9%), where the percentages are of those energies' mean size. The clean slab has no moment in rev-vdW-DF2, but r²SCAN+rVV10 has a magnetic state that is 41 meV an atom lower, which isn't used.", "series": ["Thermal ALD on CoAl(110) with AlI3 and then H2, in which the metal's precursor changes", "Thermal ALD on CoAl(110) from Co(acac)3, in which the co-reactant changes", "Thermal ALD from Co(acac)3 and AlI3 and then H2, in which the film or its face changes"], "conditions": "Co(acac)3 at 10 Pa for 2 s, then AlI3 at 100 Pa for 10 s, then H2 at 100 Pa for 10 s, each followed by 5 s in vacuum. Single AlI3 units are in equilibrium with larger molecules, which are taken to land as such units with no barrier.", "method": {"slab": "The slab was cut from the crystal at rev-vdW-DF2's lattice (a = 2.839 Å), and is 6.2 Å thick, with its lowest 50% of atoms held and Al and Co outermost. It's the face that NiAl and RhAl have lowest in rev-vdW-DF2, and its surface energy is 5% above that of CoAl's own lowest, (210), at the middle of the film's range of chemical potentials.", "dft": "Plane-wave PAW DFT in our DFT code. Each adsorbed fragment and each step was calculated alone on a slab about 11 to 14 Å wide. Learned potentials proposed poses and paths, and rev-vdW-DF2 gave the structures and the adsorbates' harmonic vibrations. r²SCAN+rVV10, optB88-vdW and RPBE are single points on those. optB88-vdW is close kin to rev-vdW-DF2, so their agreement shows little. RPBE has no dispersion, and can leave a molecule unbound on those structures, which acts as a false barrier to its landing, so its kinetics means little for bulky precursors. r²SCAN+rVV10 would make this slab a magnet, so for states with a moment it ran without spin, and rev-vdW-DF2's change with spin was added. ", "network": "The steps were listed by rule: the loss of each ligand, the scissions of small fragments, chosen transfers of H and of ligands, and the ways to volatile products. A step outside that list may be faster. A metal complex or silane that any of our cycles doses is taken only in the pose in which it lands, even where a step makes it on the face. Some have a form that is lower by 0.2 to about 2 eV, so such a step can be far too slow. A larger ligand breaks down only by the one or two routes that a rough search with the learned potential PET-MAD found easiest, and takes H in one order. That choice matters: for one Ru precursor, adding other cycles' carbon fragments cut the growth 7 to 600 times, and the precursor's own deposition thousands of times. The co-reactant by itself runs on all this cycle's steps, which depend on the precursor's ligands, so its own deposit, and whether growth counts as self-limited, can differ greatly between cycles on one face.", "rates": "Harmonic transition-state theory, on the adsorbates' own modes less a saddle's lowest, with those under 50 cm⁻¹ raised to that, and ideal gases with their full entropy. There's no tunnelling, and equivalent paths count once. Diffusion and a molecule's landing in its adsorbed state are assumed to have no barrier. An atom joins or leaves a solid, with no barrier, as a bare adatom. On a flat face a lone one usually lies well above the solid, so the last ligand may leave more easily at a real step or island. A metal atom can also do so with one of the face's O, as at a kink, and in a further run with one halogen. Either can give etching, which may or may not be real. Where DFT's layers of a compound film's own elements, or of Al or Zn, gather into islands, atoms also pass straight between those and the solids, which can speed etching as well as growth, though a step's values are a lone adatom's. Other atoms first have to leave theirs.", "simulation": "Our own mean-field rate equations, with 15 sites a nm² and nothing fitted to measurements, ran from the clean face for up to 100 cycles. Residues can go on building up for thousands, so even a growth that isn't marked as still changing may later fall, or stop. By-products never return, one with a metal, Si or B but no C or H leaves no faster than its vapour pressure in that functional allows (where it isn't also a reactant, and the calculated solids and 100 Pa of O2 can make it up; RPBE's is often many powers of ten above the others', and can give false etching), and the face keeps its structure. In a cycle, residues stay on top and block the face, and a solid that their chemical potentials favour is only noted. The precursor was also run by itself, on the steps that all its cycles on this face share, and once more with its metal's carbides, nitrides, oxides and phosphides free to grow and one atomic layer of the film within reach. Any carbon of its own can also become graphite, with no barrier, in a third such run, and in no other. In those three its own O, and its N except on a nitride, are crowded as its other fragments are. No other solid has a surface of its own, so the model can miss the growth of an oxide that ends a real window. The cycles ended sooner only where they repeated exactly, or were very slow to integrate. Any others are marked as still changing if their deposit varied by over 5% plus 0.005 atoms a nm² in the last 30, unless they swing. A swing's mean can depend on the time steps. The metal and each calculated compound of the film's two elements can grow, with no barrier to nucleation or to mixing, though a bare metal atom reaches a compound only through its pure solid, and one atomic layer of the earlier film can react in each cycle, or in the whole of a reactant's run by itself. Many windows rest on that depth. Bare foreign adatoms that are under 1e-20 a site name no solid, unless the face also holds islands of them, or bare carbon chains.", "crowding": "A fragment's binding weakens as in DFT's layers of it, or of one with the same two or more atoms other than H, and steeply beyond the densest, which a small cell can make too sharp for a large ligand. Any other, and NH3, is raised by the layer's spreading pressure times its van der Waals footprint, and if it's volatile by at most its binding. Any attraction in DFT's layers is left out, unless single atoms gather into islands. A gas with a calculated vapour pressure counts as volatile above 1e-4 Pa, a sharp switch that can itself start or stop the growth. Only this cycle's own layers lend their curves, so another cycle on this face may crowd the same fragment differently. A molecule that may lie on top of the layer takes almost no room, so one that evaporates slowly can pile up past a layer. A metal complex's saddle is raised as its reactants are, and any other by the mean of its two sides. There are no hydrogen bonds between unlike species, so NH3 and H2O are hindered too much. In 5678 of our rev-vdW-DF2 calculations of a fragment or a saddle in a layer of another, made after this rule was chosen, the mean rise was 0.52 eV, and 0.80 eV by this rule, whose mean error was 0.50 eV (77% of the rises' mean size). 40% of those layers were of O, CO, Cl or F, and 75% on pure metals. A full layer can jam, since a step's products need their whole size in it, which can give a false lack of growth. Growth can be very sensitive to those sizes: making one residue 7% smaller cut one cycle's a hundredfold, and giving fragments that differ only in H their own sizes, in place of one, moved some onsets by over 200 K, in several functionals alike. The model also assumes that H crowds only H, that bare metal atoms crowd only each other, that a co-reactant's own O, N, halogen, Si, B, Al or Zn species crowd only each other (but for O beside a halide or oxide precursor), and that all the rest crowd each other. In DFT's layers those groups do crowd each other. The assumption stands in for a real layer's defects and for reactions on top of it, so the groups' amounts can add up to more than a real face holds. One further run has a single group. Where a layer was calculated in two cells, and its lone fragment binds more strongly in the wider one than in the narrower, that gain is left out, as is any smaller repulsion."}, "checks_against_measurements": ["This model missed our pass mark against published processes (70% of each outcome right, and temperatures within 50 K, better than guessing their median and 75% in order). So did an earlier version, whose cases guided its changes. It ran at its own doses, on flat faces, and is fitted to no case, but wasn't built blind to any. Growth counted, self-limited or not, at any temperature that the paper tried, unless one foreign solid stayed favoured. The figures are rev-vdW-DF2's. Its new cases are too few for a pass. Of 6 processes that grew the metal, it grew it in 3, but all of those are just old cases with one more dose. In 6 that grew an oxide or a nitride, it grew no metal, but nothing else either. For 7 precursors, its temperatures of decomposition were a mean 219 K from the published ones (42% of the absolute temperature; +162 K with its sign), or 120 K (23%; +40 K) if their carbon can become graphite, against 85 K for guessing their median. Many of the published ones are only upper bounds, and one is disputed. On the old cases, which are no test of the changes, it grew the metal in 19 of the 24 that did (RPBE in 4, and rev-vdW-DF2 in 2 if every adsorbate crowds every other), and wrongly in 3 of the 11 that didn't. It was off by 78 K (16%; +58 K) in 18 lowest reported temperatures of growth, against 47 K for guessing, and by 267 K (50%; +255 K) in 8 of decomposition, or 126 K (24%; +37 K) with graphite, against 86 K. Temperatures outside 50 to 650 °C count as those ends, and without graphite 9 of the 15 precursors didn't decompose below 650 °C. Most of the processes that grew the metal burn the ligands of Ru, Rh or Ir, and none confirms the model's growth from a chloride, or of a silicide or an aluminide.", "Against the tabulated enthalpies of 26 whole reactions of 12 precursors (halides, carbonyls and RuO₄), for each molecule of precursor, the mean absolute error was 1.57 eV (47% of the mean size) in rev-vdW-DF2, 1.59 (47%) in r²SCAN+rVV10, 1.94 (57%) in optB88-vdW and 1.76 (52%) in RPBE. Every one was too far uphill in every method, so the methods' spread doesn't show this error. VASP repeated three of them in all but RPBE, and was a further 0.05 to 0.36 eV uphill (2% to 13% of the error). In rev-vdW-DF2, 93 differences between them of over 0.3 eV (5.1 on average) were 15% off, and 95% had the right sign. So rev-vdW-DF2 missed our pass mark (0.5 eV and 15%). For 3 that burn two precursors' ligands, the mean absolute error was 5.53 eV (8.9% of the mean size) in rev-vdW-DF2, 4.46 (7.1%) in r²SCAN+rVV10, 5.67 (9.1%) in optB88-vdW and 4.88 (7.8%) in RPBE. So rev-vdW-DF2 missed our pass mark (the same).", "Against 15 barriers of small molecules on Ru, Rh, Ir and NiAl, derived from measurements (three are those of functionals that match molecular beams, one of them RPBE), the mean absolute error was 0.41 eV (46% of the mean size) in rev-vdW-DF2, 0.50 (55%) in r²SCAN+rVV10, 0.35 (39%) in optB88-vdW and 0.16 (18%) in RPBE. On average rev-vdW-DF2 put the 7 from the gas 0.56 eV (77%) too low, the 5 splittings on the surface 0.29 eV (31%) too low and the 3 recombinations 0.28 eV (22%) too high. In rev-vdW-DF2, 29 differences between them of over 0.2 eV (0.87 on average) were 58% off, and 86% had the right sign. So rev-vdW-DF2 missed our pass mark (0.2 eV and 25%, with differences under 50% off and 85% right in sign). RPBE met it. Trends between faces are barely tested. No measured case had a halogen, a precursor or a large ligand, or was on Mo or a silicide.", "Against 9 binding energies of H, O and small molecules on Ru, Rh and Ir, derived from measurements, the mean absolute error was 0.33 eV (29% of the mean size) in rev-vdW-DF2, 0.49 (43%) in r²SCAN+rVV10, 0.33 (29%) in optB88-vdW and 0.29 (25%) in RPBE. In rev-vdW-DF2, all of them were too strong. RPBE's error is mostly that of NH₃ and two alkanes, which it binds too weakly or not at all. In rev-vdW-DF2, 7 differences between them of over 0.2 eV (0.61 on average) were 25% off, and 100% had the right sign. So rev-vdW-DF2 missed our pass mark (0.2 eV and 25%, with differences under 50% off and 85% right in sign). Trends between faces are barely tested. No measured case had a halogen, a precursor or a large ligand, or was on Mo or a compound."], "this_network": {"fragments": 86, "steps": {"with a saddle": 113, "with no saddle on their lowest proposed path": 5, "with an estimated top": 4, "dropped, since a fragment of theirs falls apart by itself": 1}, "layers": 14}, "how_steps_are_given": "Each functional's list is the reaction energy and the barrier (electronic, in eV), and log10 of the rate constant per second at 200, 300 and 400 °C. All are for the bare face, and count from reactants that lie apart, so crowding changes them. A rate is the constant times each reactant's coverage, and a landing's is for one site at its dose's pressure. The bonds and the prefactor are rev-vdW-DF2's, and the prefactor goes with the electronic barrier at 300 °C. The lists of fastest steps rank only scissions, chosen transfers and desorption, and not additions or most other reverse steps, which may be faster.", "cycle": {"simulation": "rev-vdW-DF2's at 400 °C", "outcome": "self-limited growth", "its last cycle's balance for each Co atom, to two figures, without traces but with side reactions, which an endless supply of gas can make huge": "Co(acac)3(g) + 1.7 AlI3(g) + 5.9 H2(g) → CoAl(s) + 0.67 AlI(g) + 0.82 C2H4(g) + 6 CO(g) + 2.1 I2(g) + 7.3 CH4(g) + 0.18 I(g)", "doubt": "For its gases to leave at 400 °C, the model's crowding has to weaken their binding: I2's by at least 2.1 eV. On a real face they may stay, or react in another way.", "route": "One closed route along that cycle's net flows, for one unit of CoAl. Others run beside it, so its net reaction needn't be the balance.", "net": {"reaction": "Co(acac)3(g) + AlI3(g) + 15/2 H2(g) → CoAl(s) + 6 CO(g) + 3/2 I2(g) + 9 CH4(g)", "electronic energy, and free energy at 200, 300 and 400 °C with each gas at 1 bar, in eV": {"rev-vdW-DF2": [2.07, -3.25, -4.43, -5.56], "r²SCAN+rVV10": [2.65, -2.68, -3.85, -4.99], "optB88-vdW": [2.14, -3.19, -4.36, -5.5], "RPBE": [-1.16, -6.49, -7.67, -8.8]}, "by_other_methods": {"about": "Enthalpy at 298 K, partly from measurement. The gases and the solid's free atoms are in each method, in Gaussians, with rev-vdW-DF2's vibrations. The atoms condense by their elements' measured enthalpies of sublimation (CRC Handbook, 2000), and a compound forms from its elements in rev-vdW-DF2. It has no spin–orbit coupling, whose lowering of a heavy atom would put deposition further downhill. No rate or simulation uses it. Against the tabulated enthalpies of 12 reductions of gaseous halides and oxides by H₂, the mean absolute error was 0.46 eV (20% of the mean size) in ωB97M-V, 0.55 (23%) in ωB97M(2) and 0.35 (15%) in CCSD(T). So ωB97M-V missed our pass mark (0.5 eV and 15%). On the 26 reactions by which the slabs' methods were checked, the mean absolute error was 0.72 eV (21% of the mean size) in ωB97M-V, 0.85 (25%) in ωB97M(2) and 0.32 (9.4%) in CCSD(T). On the 3 that burn ligands, the mean absolute error was 1.68 eV (2.7% of the mean size) in ωB97M-V, 1.68 (2.7%) in ωB97M(2) and 0.32 (2.1%) in CCSD(T) (on the 1 that gave a value). No scored case had Rh or Ir. The double hybrid ωB97M(2) can break down on Ni and Co complexes: it gives 4.0 eV for Ni(CO)4 → Ni + 4 CO, over twice CCSD(T)'s 1.9. No scored case had Co.", "enthalpy_at_25_°C_eV": {"ωB97M-V": -0.25}}}, "doses": [{"dose": "Co(acac)3", "sum": "Co(acac)3(g) + Al* → CoAl(s) + 3 CCCCC* + 21/2 H2(g) + 6 O*", "steps": [{"step": "Co(acac)3(g) → Co(acac)3*", "rev-vdW-DF2": [-2.26, 0.0, 3.6, 3.6, 3.6], "r²SCAN+rVV10": [-2.81, 0.0, 3.6, 3.6, 3.6], "optB88-vdW": [-2.21, 0.0, 3.6, 3.6, 3.6], "RPBE": [1.4, 1.4, -20.6, -18.0, -16.2]}, {"step": "Co(acac)3* → Co(CH3C(O)CHC(CH2)O)(acac)2* + H*", "rev-vdW-DF2": [-1.27, 0.17, 11.9, 12.0, 12.1], "r²SCAN+rVV10": [-1.25, 0.2, 11.6, 11.8, 11.9], "optB88-vdW": [-1.11, 0.25, 11.1, 11.4, 11.5], "RPBE": [0.01, 10.1, 10.6, 10.9], "bonds_at_the_saddle": "C–H 1.35 Å", "log10_prefactor": 13.5}, {"step": "Co(CH3C(O)CHC(CH2)O)(acac)2* → Co(acac)2* + CH3C(O)CHC(CH2)O*", "note": "Its lowest proposed path had no saddle. Any further barrier is the height of a pose on that path over the lowest one.", "rev-vdW-DF2": [-1.16, 0.19, 11.8, 12.2, 12.5], "r²SCAN+rVV10": [-1.12, 10.7, 11.3, 11.7], "optB88-vdW": [-1.0, 0.2, 11.7, 12.2, 12.5], "RPBE": [-1.45, 0.0, 13.0, 13.1, 13.1], "log10_prefactor": 13.9}, {"step": "Co(acac)2* → Co(CH3C(O)CHC(CH2)O)(acac)* + H*", "rev-vdW-DF2": [-0.17, 0.57, 8.5, 9.3, 9.9], "r²SCAN+rVV10": [-0.16, 0.56, 8.7, 9.4, 10.0], "optB88-vdW": [-0.28, 0.58, 8.4, 9.2, 9.8], "RPBE": [-0.62, 0.63, 7.8, 8.8, 9.4], "bonds_at_the_saddle": "C–H 1.52 Å", "log10_prefactor": 14.3}, {"step": "Co(CH3C(O)CHC(CH2)O)(acac)* → Co(acac)* + CH3C(O)CHC(CH2)O*", "note": "Its top is the highest of several saddles.", "rev-vdW-DF2": [-0.45, 0.68, 6.3, 7.5, 8.4], "r²SCAN+rVV10": [-0.1, 1.8, 3.9, 5.3], "optB88-vdW": [-0.27, 0.66, 6.5, 7.7, 8.5], "RPBE": [-0.25, 0.25, 10.8, 11.3, 11.6], "bonds_at_the_saddle": "Co–O 1.98 Å", "log10_prefactor": 13.5}, {"step": "Co(acac)* → Co(CH3C(O)CHC(CH2)O)* + H*", "rev-vdW-DF2": [-0.31, 0.85, 5.7, 7.1, 8.1], "r²SCAN+rVV10": [0.86, 5.6, 7.0, 8.0], "optB88-vdW": [-0.26, 0.84, 5.8, 7.2, 8.2], "RPBE": [-0.51, 0.45, 10.0, 10.7, 11.1], "bonds_at_the_saddle": "C–H 1.47 Å", "log10_prefactor": 14.6}, {"step": "Co(CH3C(O)CHC(CH2)O)* → Co* + CH3C(O)CHC(CH2)O*", "rev-vdW-DF2": [-0.03, 0.49, 6.9, 7.7, 8.4], "r²SCAN+rVV10": [0.1, 6.6, 7.5, 8.2], "optB88-vdW": [0.03, 0.51, 6.7, 7.6, 8.2], "RPBE": [0.47, 0.95, 2.0, 3.7, 4.9], "bonds_at_the_saddle": "Co–O 2.30 Å", "log10_prefactor": 12.1}, {"step": "CH3C(O)CHC(CH2)O* → CH3CCHC(CH2)O* + O*", "times": "3", "rev-vdW-DF2": [-0.26, 0.77, 5.6, 6.9, 7.9], "r²SCAN+rVV10": [-0.47, 0.78, 5.4, 6.8, 7.7], "optB88-vdW": [-0.35, 0.71, 6.2, 7.4, 8.3], "RPBE": [-0.2, 0.93, 3.9, 5.5, 6.7], "bonds_at_the_saddle": "C–O 1.95 Å", "log10_prefactor": 13.7}, {"step": "CH3CCHC(CH2)O* → CH3CCHCCH2* + O*", "times": "3", "rev-vdW-DF2": [-0.65, 0.54, 8.4, 9.3, 9.9], "r²SCAN+rVV10": [-0.66, 0.66, 7.0, 8.1, 8.9], "optB88-vdW": [-0.71, 8.6, 9.4, 10.0], "RPBE": [0.61, 7.6, 8.6, 9.3], "bonds_at_the_saddle": "C–O 1.75 Å", "log10_prefactor": 14.0}, {"step": "CH3CCHCCH2* → CH3CCHCCH* + H*", "times": "3", "rev-vdW-DF2": [-0.69, 0.2, 12.2, 12.4, 12.5], "r²SCAN+rVV10": [-0.86, 0.14, 12.9, 12.9, 13.0], "optB88-vdW": [-0.63, 0.28, 11.3, 11.7, 11.9], "RPBE": [-0.6, 0.27, 11.4, 11.8, 12.0], "bonds_at_the_saddle": "C–H 1.53 Å", "log10_prefactor": 14.2}, {"step": "CH3CCHCCH* → CH2CCHCCH* + H*", "times": "3", "rev-vdW-DF2": [-0.32, 0.72, 5.9, 7.0, 7.8], "r²SCAN+rVV10": [-0.46, 0.74, 5.7, 6.9, 7.7], "optB88-vdW": [-0.22, 0.86, 4.5, 5.8, 6.8], "RPBE": [-0.15, 0.93, 3.7, 5.2, 6.3], "bonds_at_the_saddle": "C–H 1.55 Å", "log10_prefactor": 13.4}, {"step": "CH2CCHCCH* → CHCCHCCH* + H*", "times": "3", "rev-vdW-DF2": [-0.4, 0.42, 9.7, 10.2, 10.6], "r²SCAN+rVV10": [-0.47, 0.4, 9.8, 10.4, 10.8], "optB88-vdW": [-0.3, 0.53, 8.5, 9.2, 9.8], "RPBE": [-0.24, 0.57, 8.0, 8.8, 9.5], "bonds_at_the_saddle": "C–H 1.57 Å", "log10_prefactor": 13.9}, {"step": "CHCCHCCH* → CHCCHCC* + H*", "times": "3", "rev-vdW-DF2": [-0.05, 0.84, 5.5, 6.9, 7.9], "r²SCAN+rVV10": [-0.09, 0.86, 5.3, 6.7, 7.7], "optB88-vdW": [-0.03, 0.87, 5.2, 6.6, 7.6], "RPBE": [-0.02, 0.88, 5.1, 6.5, 7.6], "bonds_at_the_saddle": "C–H 1.53 Å", "log10_prefactor": 14.3}, {"step": "CHCCHCC* → CCCHCC* + H*", "times": "3", "rev-vdW-DF2": [0.23, 1.04, 3.6, 5.3, 6.6], "r²SCAN+rVV10": [0.2, 1.13, 2.6, 4.5, 5.9], "optB88-vdW": [0.27, 1.06, 3.4, 5.2, 6.4], "RPBE": [0.28, 1.09, 3.0, 4.8, 6.1], "bonds_at_the_saddle": "C–H 1.60 Å", "log10_prefactor": 14.5}, {"step": "CCCHCC* → CCCCC* + H*", "times": "3", "rev-vdW-DF2": [0.65, 1.65, -2.8, 0.0, 2.0], "r²SCAN+rVV10": [0.72, 1.73, -3.5, -0.6, 1.5], "optB88-vdW": [0.66, 1.7, -3.2, -0.3, 1.7], "RPBE": [0.85, 1.76, -3.9, -0.9, 1.2], "bonds_at_the_saddle": "C–H 1.61 Å", "log10_prefactor": 14.6}, {"step": "2 H* → H2*, with no saddle by assumption", "times": "21/2", "note": "Many starts of H2* fell apart as they relaxed on the learned potential PET-MAD, so the simulation lets it split and rejoin with no saddle, beside any path that has one. DFT didn't test that.", "reaction_energy_eV": {"rev-vdW-DF2": 1.43, "r²SCAN+rVV10": 1.67, "optB88-vdW": 1.3, "RPBE": 1.2}}, {"step": "H2* → H2(g)", "times": "21/2", "rev-vdW-DF2": [0.04, 0.04, 11.6, 11.5, 11.4], "r²SCAN+rVV10": [0.04, 0.04, 11.7, 11.6, 11.5], "optB88-vdW": [0.05, 0.05, 11.5, 11.4, 11.3], "RPBE": [0.0, 0.0, 12.1, 11.9, 11.8], "log10_prefactor": 11.9}, {"step": "Co* → Co(s)", "note": "r²SCAN+rVV10's energy is left out, since the adatom's borrowed change with spin wouldn't cancel against the solid's own. That functional's simulation still uses it.", "reaction_energy_eV": {"rev-vdW-DF2": -0.96, "optB88-vdW": -0.91, "RPBE": -0.7}}, {"step": "Co(s) + Al* → CoAl(s)", "reaction_energy_eV": {"rev-vdW-DF2": -0.65, "r²SCAN+rVV10": -0.53, "optB88-vdW": -0.62, "RPBE": -0.77}}]}, {"dose": "AlI3", "sum": "AlI3(g) + 3 CCCCC* + 6 O* → Al* + 6 CO(g) + 3/2 I2(g) + 9 C*", "steps": [{"step": "AlI3(g) → AlI3*", "rev-vdW-DF2": [-3.56, 0.0, 4.6, 4.6, 4.5], "r²SCAN+rVV10": [-3.9, 0.0, 4.4, 4.6, 4.5], "optB88-vdW": [-3.36, 0.0, 4.6, 4.6, 4.5], "RPBE": [-2.09, 0.0, 4.6, 4.6, 4.5]}, {"step": "CCCCC* → CCC* + C2*", "times": "3", "rev-vdW-DF2": [0.12, 1.4, -1.5, 2.9], "r²SCAN+rVV10": [0.07, 1.37, 1.3, 3.1], "optB88-vdW": [0.07, 1.44, -1.9, 0.7, 2.6], "RPBE": [0.06, 1.3, -0.4, 2.0, 3.6], "bonds_at_the_saddle": "C–C 1.91 Å", "log10_prefactor": 13.4}, {"step": "AlI3* → AlI* + 2 I*, with no saddle by assumption", "note": "Many starts of AlI3* fell apart as they relaxed on the learned potential PET-MAD, so the simulation lets it split and rejoin with no saddle, beside any path that has one. DFT didn't test that.", "reaction_energy_eV": {"rev-vdW-DF2": -0.66, "r²SCAN+rVV10": -0.79, "RPBE": -0.8}}, {"step": "CCC* → C2* + C*", "times": "3", "rev-vdW-DF2": [-0.07, 1.19, 0.1, 2.3, 3.8], "r²SCAN+rVV10": [-0.11, 1.14, 0.7, 2.8, 4.3], "optB88-vdW": [-0.14, 1.2, 0.0, 2.2, 3.8], "RPBE": [0.18, 1.41, -2.2, 0.4, 2.2], "bonds_at_the_saddle": "C–C 1.86 Å", "log10_prefactor": 12.8}, {"step": "AlI* → Al* + I*", "rev-vdW-DF2": [-0.15, 0.39, 8.2, 8.9, 9.4], "r²SCAN+rVV10": [-0.18, 0.5, 7.0, 7.9, 8.6], "optB88-vdW": [-0.06, 0.44, 7.6, 8.4, 9.0], "RPBE": [0.27, 0.79, 3.9, 5.3, 6.4], "bonds_at_the_saddle": "Al–I 3.96 Å", "log10_prefactor": 12.3}, {"step": "C2* → 2 C*", "times": "6", "rev-vdW-DF2": [-0.5, 1.18, 0.6, 2.8, 4.3], "r²SCAN+rVV10": [-0.77, 1.17, 0.7, 2.9, 4.3], "optB88-vdW": [-0.38, 1.28, -0.5, 1.8, 3.5], "RPBE": [-0.2, 1.53, -3.1, -0.4, 1.6], "bonds_at_the_saddle": "C–C 2.00 Å", "log10_prefactor": 13.1}, {"step": "C* + O* → CO*", "times": "6", "rev-vdW-DF2": [-0.25, 1.7, -4.5, -1.4, 0.8], "r²SCAN+rVV10": [-0.12, 1.91, -6.7, -3.2, -0.8], "optB88-vdW": [-0.19, 1.76, -5.2, -1.9, 0.3], "RPBE": [-0.82, 1.52, -2.6, 0.2, 2.1], "bonds_at_the_saddle": "C–O 1.75 Å", "log10_prefactor": 13.5}, {"step": "CO* → CO(g)", "times": "6", "rev-vdW-DF2": [2.3, 2.3, -7.9, -3.8, -0.9], "r²SCAN+rVV10": [2.53, 2.53, -10.3, -5.8, -2.6], "optB88-vdW": [2.23, 2.23, -7.1, -3.2, -0.4], "RPBE": [1.9, 1.9, -3.6, -0.3, 2.1], "log10_prefactor": 16.4}, {"step": "2 I* → I2(g)", "times": "3/2", "note": "No minimum was found for I2*, whose pieces stand for it.", "rev-vdW-DF2": [4.36, 4.36, -30.1, -22.2, -16.6], "r²SCAN+rVV10": [4.88, 4.88, -35.6, -26.7, -20.4], "optB88-vdW": [4.25, 4.25, -28.9, -21.2, -15.7], "RPBE": [3.38, 3.38, -19.7, -13.5, -9.3], "log10_prefactor": 16.2}]}, {"dose": "H2", "sum": "18 H2(g) + 9 C* → 9 CH4(g)", "steps": [{"step": "H2(g) → H2*", "times": "18", "rev-vdW-DF2": [-0.04, 0.0, 5.8, 5.7, 5.7], "r²SCAN+rVV10": [-0.04, 0.0, 5.8, 5.7, 5.7], "optB88-vdW": [-0.05, 0.0, 5.8, 5.7, 5.7], "RPBE": [0.0, 0.0, 5.8, 5.7, 5.7]}, {"step": "H2* → 2 H*, with no saddle by assumption", "times": "18", "note": "Many starts of H2* fell apart as they relaxed on the learned potential PET-MAD, so the simulation lets it split and rejoin with no saddle, beside any path that has one. DFT didn't test that.", "reaction_energy_eV": {"rev-vdW-DF2": -1.43, "r²SCAN+rVV10": -1.67, "optB88-vdW": -1.3, "RPBE": -1.2}}, {"step": "C* + H* → CH*", "times": "9", "rev-vdW-DF2": [0.14, 1.04, 2.1, 4.0, 5.4], "r²SCAN+rVV10": [0.25, 1.4, 3.5, 4.9], "optB88-vdW": [0.1, 1.05, 2.0, 3.9, 5.3], "RPBE": [-0.11, 1.03, 2.2, 4.1, 5.5], "bonds_at_the_saddle": "C–H 1.53 Å", "log10_prefactor": 13.2}, {"step": "CH* + H* → CH2*", "times": "9", "rev-vdW-DF2": [0.65, 0.69, 5.7, 7.0, 8.0], "r²SCAN+rVV10": [0.65, 0.7, 5.6, 6.9, 7.9], "optB88-vdW": [0.65, 0.71, 5.5, 6.9, 7.9], "RPBE": [0.62, 0.68, 5.8, 7.1, 8.1], "bonds_at_the_saddle": "C–H 1.50 Å", "log10_prefactor": 13.1}, {"step": "CH2* + H* → CH3*", "times": "9", "rev-vdW-DF2": [0.11, 0.5, 6.8, 7.8, 8.6], "r²SCAN+rVV10": [0.19, 0.62, 5.5, 6.8, 7.7], "optB88-vdW": [0.01, 0.44, 7.4, 8.3, 9.0], "RPBE": [0.02, 0.45, 7.3, 8.2, 8.9], "bonds_at_the_saddle": "C–H 1.72 Å", "log10_prefactor": 12.2}, {"step": "CH3* + H* → CH4*", "times": "9", "rev-vdW-DF2": [0.46, 1.06, 2.0, 4.1, 5.6], "r²SCAN+rVV10": [0.7, 1.21, 0.3, 2.7, 4.4], "optB88-vdW": [1.0, 2.6, 4.6, 6.0], "RPBE": [-0.03, 0.9, 3.7, 5.5, 6.7], "bonds_at_the_saddle": "C–H 1.51 Å", "log10_prefactor": 13.4}, {"step": "CH4* → CH4(g)", "times": "9", "rev-vdW-DF2": [0.12, 0.12, 11.6, 11.6, 11.6], "r²SCAN+rVV10": [0.13, 0.13, 11.5, 11.5, 11.5], "optB88-vdW": [0.15, 0.15, 11.2, 11.3, 11.3], "RPBE": [-0.05, 0.0, 13.0, 13.1, 12.8], "log10_prefactor": 12.6}]}]}, "competing_reactions": {"fastest_steps_of_each_reactant_and_ligand": {"Co(acac)3*": [{"step": "Co(acac)3* → Co(CH3C(O)CHC(CH2)O)(acac)2* + H*", "values": "as above"}, {"step": "Co(acac)3* → Co(acac)2* + acac*", "note": "Its top is the highest of several saddles.", "rev-vdW-DF2": [-2.08, 0.36, 10.1, 10.7, 11.2], "r²SCAN+rVV10": [-2.05, 6.8, 8.0, 8.9], "optB88-vdW": [-1.8, 0.32, 10.6, 11.1, 11.5], "RPBE": [-1.2, 0.06, 13.0, 13.1, 13.1], "bonds_at_the_saddle": "Co–O 2.11 Å", "log10_prefactor": 13.9}, {"step": "Co(acac)3* → Co(acac)3(g)", "rev-vdW-DF2": [2.26, 2.26, -1.8, 2.5, 5.5], "r²SCAN+rVV10": [2.81, 2.81, -7.7, -2.3, 1.3], "optB88-vdW": [2.21, 2.21, -1.3, 2.9, 5.8], "RPBE": [-1.4, 0.0, 13.0, 13.1, 13.1], "log10_prefactor": 22.4}], "AlI3*": [{"step": "AlI3* → AlI* + 2 I*, with no saddle by assumption", "values": "as above"}, {"step": "AlI3* → AlI2* + I*", "rev-vdW-DF2": [-0.5, 0.13, 11.1, 11.3, 11.5], "r²SCAN+rVV10": [-0.61, 0.19, 10.4, 10.7, 11.0], "optB88-vdW": [-0.5, 0.08, 11.5, 11.7, 11.8], "RPBE": [-0.59, 0.11, 11.2, 11.4, 11.6], "bonds_at_the_saddle": "Al–I 3.51 Å", "log10_prefactor": 12.4}, {"step": "AlI3* → AlI3(g)", "rev-vdW-DF2": [3.56, 3.56, -19.5, -13.1, -8.7], "r²SCAN+rVV10": [3.9, 3.9, -23.2, -16.2, -11.2], "optB88-vdW": [3.36, 3.36, -17.4, -11.4, -7.2], "RPBE": [2.09, 2.09, -3.9, -0.3, 2.3], "log10_prefactor": 18.1}], "H2*": [{"step": "H2* → H2(g)", "values": "as above"}, {"step": "H2* → 2 H*", "rev-vdW-DF2": [-1.43, 0.07, 10.5, 10.5, 10.6], "r²SCAN+rVV10": [-1.67, 0.01, 11.1, 11.1, 11.1], "optB88-vdW": [-1.3, 0.08, 10.3, 10.4, 10.5], "RPBE": [-1.2, 0.15, 9.6, 9.8, 10.0], "bonds_at_the_saddle": "H–H 0.76 Å", "log10_prefactor": 11.1}], "acac*": [{"step": "acac* → CH3C(O)CHC(CH2)O* + H*", "rev-vdW-DF2": [-0.35, 0.56, 8.0, 8.9, 9.5], "r²SCAN+rVV10": [-0.32, 0.63, 7.3, 8.3, 9.0], "optB88-vdW": [-0.31, 0.61, 7.5, 8.4, 9.1], "RPBE": [-0.24, 0.73, 6.2, 7.4, 8.2], "bonds_at_the_saddle": "C–H 1.50 Å", "log10_prefactor": 13.8}, {"step": "acac* → CH3CCHC(CH3)O* + O*", "rev-vdW-DF2": [-0.28, 0.57, 7.5, 8.5, 9.3], "r²SCAN+rVV10": [-0.36, 0.65, 6.7, 7.8, 8.6], "optB88-vdW": [-0.37, 0.45, 8.8, 9.6, 10.1], "RPBE": [-0.24, 0.53, 7.9, 8.9, 9.5], "bonds_at_the_saddle": "C–O 1.76 Å", "log10_prefactor": 13.5}, {"step": "acac* → CH3C(CH)O* + CH3CO*", "rev-vdW-DF2": [-0.08, 0.64, 7.1, 8.2, 9.0], "r²SCAN+rVV10": [-0.05, 0.81, 5.2, 6.7, 7.7], "optB88-vdW": [-0.1, 0.61, 7.4, 8.5, 9.3], "RPBE": [-0.33, 0.48, 8.7, 9.6, 10.2], "bonds_at_the_saddle": "C–C 1.85 Å", "log10_prefactor": 13.8}]}, "the_precursor_alone": {"about": "One dose and purge of the precursor on the clean face at 400 °C, in rev-vdW-DF2's simulation.", "gases_given_off_less_taken_up_per_nm2": {"H2(g)": 6.4, "Co(acac)3(g)": -0.66, "CO(g)": 0.4}, "left_on_each_nm2": {"O*": 3.6, "CCCHCC*": 1.0, "CCC*": 0.97, "Co*": 0.23, "C*": 0.23, "CCCCC*": 0.21}, "one_of_its_routes": "Co(acac)3(g) → Co(s) + 3 CCCHCC* + 9 H2(g) + 6 O*", "steps": [{"step": "Co(acac)3(g) → Co(acac)3*", "values": "as above"}, {"step": "Co(acac)3* → Co(CH3C(O)CHC(CH2)O)(acac)2* + H*", "values": "as above"}, {"step": "Co(CH3C(O)CHC(CH2)O)(acac)2* → Co(acac)2* + CH3C(O)CHC(CH2)O*", "values": "as above"}, {"step": "Co(acac)2* → Co(CH3C(O)CHC(CH2)O)(acac)* + H*", "values": "as above"}, {"step": "Co(CH3C(O)CHC(CH2)O)(acac)* → Co(acac)* + CH3C(O)CHC(CH2)O*", "values": "as above"}, {"step": "Co(acac)* → Co(CH3C(O)CHC(CH2)O)* + H*", "values": "as above"}, {"step": "Co(CH3C(O)CHC(CH2)O)* → Co* + CH3C(O)CHC(CH2)O*", "values": "as above"}, {"step": "CH3C(O)CHC(CH2)O* → CH3CCHC(CH2)O* + O*", "times": "3", "values": "as above"}, {"step": "CH3CCHC(CH2)O* → CH3CCHCCH2* + O*", "times": "3", "values": "as above"}, {"step": "CH3CCHCCH2* → CH3CCHCCH* + H*", "times": "3", "values": "as above"}, {"step": "CH3CCHCCH* → CH2CCHCCH* + H*", "times": "3", "values": "as above"}, {"step": "CH2CCHCCH* → CHCCHCCH* + H*", "times": "3", "values": "as above"}, {"step": "CHCCHCCH* → CHCCHCC* + H*", "times": "3", "values": "as above"}, {"step": "CHCCHCC* → CCCHCC* + H*", "times": "3", "values": "as above"}, {"step": "2 H* → H2*, with no saddle by assumption", "times": "9", "values": "as above"}, {"step": "H2* → H2(g)", "times": "9", "values": "as above"}, {"step": "Co* → Co(s)", "values": "as above"}]}, "by_thermodynamics": {"about": "Each reactant's most favourable overall reaction by itself or with the film, whatever its rate, among the calculated solids and this network's gases, by rev-vdW-DF2's free energy at 300 °C.", "Co(acac)3": {"reaction": "4 CoAl(s) + Co(acac)3(g) → 2 Al2O3(s) + 5 Co(s) + 39/4 C(s) + 21/4 CH4(g)", "electronic energy, and free energy at 200, 300 and 400 °C with each gas at 1 bar, in eV": {"rev-vdW-DF2": [-19.05, -21.28, -21.65, -22.0], "r²SCAN+rVV10": [-20.88, -23.1, -23.48, -23.82], "optB88-vdW": [-20.06, -22.29, -22.66, -23.01], "RPBE": [-15.67, -17.89, -18.27, -18.62]}, "agreement": "The functionals agree on the sign at 300 °C, where they differ by up to 5.21 eV, or 24% of its mean size."}, "AlI3": "none", "H2": "none"}, "decomposition_in_the_gas": {"method": "Single points in Gaussian bases in our DFT code, on PBE0-D3(BJ) structures, for the single steps that a search with the learned potential OrbMol-v2 found likeliest. Saddles have transition-state theory's rates, and bonds that break without one a ceiling, from rejoining at every collision. The rates are for 10 Pa of the vapour in 100 Pa of N2, and are forward ones alone, so less is lost where the products rejoin. Surfaces, chains and routes of several steps aren't counted, and can be far faster. Against 5 measured rates of silanes' and aluminium alkyls' eliminations at high pressure, the rates were off by a mean factor of 18.1 in ωB97M-V, 19.8 in PBE0-D3(BJ) and 86.0 in r²SCAN-D4. As free-energy barriers, in ωB97M-V, 8 differences between them of over 0.2 eV (0.68 on average) were 29% off, and 100% had the right sign. So ωB97M-V missed our pass mark (tenfold, with differences under 50% off and 85% right in sign). No transition metal's rate was checked, nor the slowing at low pressure. These rates aren't in the simulation.", "Co(acac)3": {"fastest_at_400_°C": "Co(acac)3 → Co(acac)2 + acac", "doubts": ["Some of these results are doubtful; see the notes after them."], "log10 of a ceiling on the calculated channels' forward rate per second at 200, 300 and 400 °C": {"ωB97M-V": [3.7, 6.5, 6.8], "PBE0-D3(BJ)": [6.1, 6.8, 6.8], "r²SCAN-D4": [-4.1, 0.7, 4.1], "ωB97M(2)": [-4.9, 0.1, 3.5]}, "notes_on_the_results": {"doubts": ["The fastest channel, Co(acac)3 → Co(acac)2 + acac, needs a change of spin, so its real rate may be lower by many powers of ten."]}}, "AlI3": {"fastest_at_400_°C": "AlI3 → AlI2 + I", "log10 of a ceiling on the calculated channels' forward rate per second at 200, 300 and 400 °C": {"ωB97M-V": [-21.0, -15.3, -11.3], "PBE0-D3(BJ)": [-20.9, -15.2, -11.2], "r²SCAN-D4": [-20.4, -14.8, -10.9], "ωB97M(2)": [-22.0, -16.1, -12.0], "CCSD(T)": [-21.9, -16.1, -12.0]}, "notes_on_the_results": {"doubts": ["The splitting of Al2I6 isn't counted as decomposition. In ωB97M-V, 14.1% of the formula units in 10 Pa are single AlI3 at 100 °C, and 100% at 400 °C. The total lacks their reactions with each other, and the oligomers' own channels."]}}, "H2": {"fastest_at_400_°C": "H2 → 2 H", "log10 of a ceiling on the calculated channels' forward rate per second at 200, 300 and 400 °C": {"ωB97M-V": [-39.8, -31.6, -25.8], "PBE0-D3(BJ)": [-38.0, -30.1, -24.5], "r²SCAN-D4": [-39.4, -31.3, -25.6], "ωB97M(2)": [-39.8, -31.6, -25.8], "CCSD(T)": [-40.2, -31.9, -26.1]}}}}, "simulated_growth": {"about": "Simulated every 25 °C. Growth is the metal's atoms a nm² in the last cycle, and counts from 0.15. It's unlimited, as in chemical vapour deposition, if it's over 30 or if a dose of the precursor by itself still deposits over a quarter as much after 200 to 1,900 s of it, on the shared steps, which lack any traps or routes that this cycle's add. That deposit may then still be changing, by tenfold or more. What one reactant deposits otherwise is named at about that share, and etching is a net loss of the metal. Such rates assume an endless supply of gas. Self-limited growth needn't be saturated, since the cycle may clear the residues that stop a reactant by itself. A window is where growth is self-limited, the metal's share of the deposit is within 9 at.% of the film's, the precursor doesn't go on depositing with its residues, and no foreign solid is named. One is named only if it's favoured at the end of every dose (in unlimited growth, of the precursor's), among the elements and the incomplete set of compounds, nearly all binary, that were calculated. The face also has to hold over one atom a nm² of each of its foreign elements, even if only in whole ligands, so a solid may be favoured within a window too. Of several, the one that gains most for each of its atoms is named, though another may be more stable. All four functionals put every checked deposition from a halide, a carbonyl or RuO4 too far uphill, by about half of its enthalpy's mean size, so a lack of growth, or etching, may be false even where they agree.", "doubt": "The precursor's carbon has no sink in the model's main runs, so any that stays shuts the face, and limits the growth by assumption. A lack of deposition by the precursor alone, or a window's upper end, is therefore no sign that it's stable. In the other limit, if its carbon can also become graphite with no barrier, which may be too easy, the precursor alone first goes on depositing at 550 °C in rev-vdW-DF2. Only bare C atoms and chains become graphite, so any other fragments can jam the face, and delay that by over 100 K. Whether rev-vdW-DF2 has a window rests on which adsorbates are assumed to crowd each other.", "rev-vdW-DF2": {"outcomes": {"50 to 350 °C": "no growth of CoAl, with solid Al2O3 favoured", "375 °C": "self-limited growth, with solid Al2O3 favoured", "400 to 650 °C": "self-limited growth"}, "°C": [100, 150, 200, 250, 300, 350, 400], "Co in a cycle": [0, 0, 0, 0, 0.0093, 0.05, 0.65], "Al in a cycle": [0, 0, 0, 0, 0.0093, 0.05, 0.65], "Co from the precursor alone, with no sink for its carbon": [0, 0, 0, 0, 0, 0, 0.017], "Co from the precursor alone, if its residues can form solids, and its carbon graphite, with no barrier": [0, 0, 0, 0, 0, 0, 0], "C left in broken ligands by its first dose": [12, 11, 10, 10, 10, 10, 9.6], "at_350_°C_where_the_cycles_give_no_growth": {"left_on_each_nm2": {"O*": 8.2, "I*": 4.3, "Al*": 1.3, "CO*": 0.08}, "most_limiting_step": "C* + O* → CO*, in the dose and purge of AlI3. Its barrier on the bare face is 1.70 eV. Made ten times faster both ways, it raises the growth a few cycles later from 0.05 to 0.52, the most of 37 tried that pile up no residue. Over the last 20 of 200 more cycles the mean growth is 0.52 with that haste, and 0.05 without."}}, "r²SCAN+rVV10": {"outcomes": {"50 to 425 °C": "no growth of CoAl, with solid Al2O3 favoured", "450 °C": "self-limited growth, with solid Al2O3 favoured", "475 to 650 °C": "self-limited growth"}, "°C": [100, 150, 200, 250, 300, 350, 400], "Co in a cycle": [0, 0, 0, 0, 0, 0, 0.0093], "Al in a cycle": [0, 0, 0, 0, 0, 0, 0.0094], "Co from the precursor alone, with no sink for its carbon": [0, 0, 0, 0, 0, 0, 0], "Co from the precursor alone, if its residues can form solids, and its carbon graphite, with no barrier": [0, 0, 0, 0.011, 0, 0, 0], "C left in broken ligands by its first dose": [11, 11, 11, 11, 11, 10], "at_400_°C_where_the_cycles_give_no_growth": {"most_limiting_step": "2 OH* → H2O* + O*, in the dose and purge of H2. Its barrier on the bare face is 0.85 eV. Made ten times faster both ways, it raises the growth a few cycles later from 0.0093 to 0.042, the most of 34 tried that pile up no residue. Over the last 20 of 200 more cycles the mean growth is 0.043 with that haste, and 0.0094 without."}}, "optB88-vdW": {"outcomes": {"50 to 375 °C": "no growth of CoAl, with solid Al2O3 favoured", "400 °C": "self-limited growth, with solid Al2O3 favoured", "425 to 575 °C": "self-limited growth", "600 to 625 °C": "self-limited growth, off the film's composition", "650 °C": "no growth of CoAl"}, "°C": [100, 150, 200, 250, 300, 350, 400], "Co in a cycle": [0, 0, 0, 0, 0, 0, 0.36], "Al in a cycle": [0, 0, 0, 0, 0, 0, 0.36], "Co from the precursor alone, with no sink for its carbon": [0, 0, 0, 0, 0, 0, 0.013], "Co from the precursor alone, if its residues can form solids, and its carbon graphite, with no barrier": [0, 0, 0, 0.0071, 0, 0, 0], "C left in broken ligands by its first dose": [11, 11, 9.9, 9.9, 10, 9.9, 9.7], "at_375_°C_where_the_cycles_give_no_growth": {"left_on_each_nm2": {"O*": 8.4, "I*": 4.4, "Al*": 0.38}, "most_limiting_step": "C* + O* → CO*, in the dose and purge of AlI3. Its barrier on the bare face is 1.76 eV. Made ten times faster both ways, it raises the growth a few cycles later from 0.036 to 0.58, the most of 47 tried that pile up no residue. Over the last 20 of 200 more cycles the mean growth is 0.58 with that haste, and 0.036 without."}}, "RPBE": {"outcomes": {"50 to 425 °C": "no growth of CoAl", "450 to 500 °C": "etching", "525 to 650 °C": "etching; a dose converts or removes nearly all of the main solid within reach, so the amounts may depend on that assumed depth"}, "°C": [100, 150, 200, 250, 300, 350, 400], "Co in a cycle": [0, 0, 0, 0, 0, 0, -0.028], "Al in a cycle": [0, 0, 0, 0, 0, 0, -0.028], "Co from the precursor alone, with no sink for its carbon": [0, 0, 0, 0, 0, 0, 0], "Co from the precursor alone, if its residues can form solids, and its carbon graphite, with no barrier": [0, 0, 0, 0, 0, 0, 0], "C left in broken ligands by its first dose": [0, 0, 0, 0, 0, 0, 0], "at_400_°C_where_the_cycles_give_no_growth": {"left_on_each_nm2": {"I*": 4.4, "Co*": 0.33}}}, "rev-vdW-DF2, if every adsorbate crowds every other": {"50 to 325 °C": "no growth of CoAl, with solid Al2O3 favoured", "350 to 500 °C": "no growth of CoAl", "525 to 650 °C": "self-limited growth"}, "rev-vdW-DF2, if a metal atom can join or leave the film with one halogen, as at a kink": {"50 to 350 °C": "no growth of CoAl, with solid Al2O3 favoured", "375 °C": "self-limited growth, with solid Al2O3 favoured", "400 to 650 °C": "self-limited growth"}}, "one_simulated_cycle": {"about": "Cycle 9 of rev-vdW-DF2's simulation at 400 °C, on each nm². Only the largest amounts are given.", "doses": [{"dose": "Co(acac)3", "gases_given_off_less_taken_up": {"H2(g)": 6.4, "CO(g)": 0.77, "Co(acac)3(g)": -0.65, "CO2(g)": 0.0055}, "left_after_its_purge": {"I*": 4.4, "O*": 3.2, "CCC*": 0.98, "CCCHCC*": 0.87, "C*": 0.53, "CCCCC*": 0.18}, "change_in_solids": {"CoAl(s)": 0.65}}, {"dose": "AlI3", "gases_given_off_less_taken_up": {"CO(g)": 3.0, "I2(g)": 1.4, "AlI(g)": 0.43, "H2(g)": 0.37, "I(g)": 0.12, "CO2(g)": 0.011}, "left_after_its_purge": {"I*": 4.4, "C*": 2.3, "Al*": 0.78, "CCC*": 0.73, "O*": 0.25, "C2*": 0.2}, "change_in_solids": {}}, {"dose": "H2", "gases_given_off_less_taken_up": {"H2(g)": -11, "CH4(g)": 4.8, "C2H4(g)": 0.54, "CO(g)": 0.15, "HI(g)": 0.02, "CH3CHCH2(g)": 0.0052}, "left_after_its_purge": {"I*": 4.4, "Al*": 0.81, "O*": 0.15}, "change_in_solids": {}}]}, "simulated_window_up_to_400_°C": {"rev-vdW-DF2": "400 °C", "r²SCAN+rVV10": "none", "optB88-vdW": "none", "RPBE": "none", "agreement": "The functionals disagree on whether there is one.", "rev-vdW-DF2, if every adsorbate crowds every other": "none", "rev-vdW-DF2, if a metal atom can join or leave the film with one halogen, as at a kink": "400 °C", "what the precursor's own deposition leaves of each window if its carbon can also become graphite with no barrier": {"rev-vdW-DF2": "400 °C"}, "caveat": "Within rev-vdW-DF2's window, a long dose of the precursor by itself favours solid C. It might go on decomposing on that solid, which the model can't show, so a real window may end far lower.", "solids_within_a_cycle": "At 400 °C rev-vdW-DF2 favours solid Al2O3 after Co(acac)3, by 0.90 eV an atom; and C after AlI3, by 0.58 eV an atom. The model keeps such atoms on top, for another dose to remove, so a real film may be less pure, or that solid.", "self-limited growth, without the window's other conditions": {"rev-vdW-DF2": "375 to 400 °C", "r²SCAN+rVV10": "none", "optB88-vdW": "400 °C", "RPBE": "none"}}}